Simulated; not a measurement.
{"series": "the O vacancy in a stack of HfO₂/SiO₂ on Si(001), by its depth at interface 4, the lower (001) face of Si under SiO₂", "what_changes": "its depth, and with it the local bonds and strain, and the potential of any built-in field, which in a glass is an accident of this small cell", "about": "These values are gathered from the members' own records, and the series may have further members that aren't given here. A pair of members is compared in the methods that have both. The methods disagree on it if two put it in opposite orders, each by more than any stated margin, and it's otherwise too close to tell if one is within that margin. Signs are counted likewise. A percentage is null where the mean size is within the margin. Agreement between methods doesn't show that they're right.", "quantities": [{"quantity": "the level +2/+1, in eV over the valence edge of Si"}, {"quantity": "the level +2/0, in eV over the valence edge of Si"}, {"quantity": "the level +1/0, in eV over the valence edge of Si"}, {"quantity": "the formation energy of charge +2, in eV, with atoms exchanged with their elements and the Fermi level at the valence edge of Si"}, {"quantity": "the formation energy of charge +1, in eV, with atoms exchanged with their elements and the Fermi level at the valence edge of Si"}, {"quantity": "the formation energy of charge 0, in eV, with atoms exchanged with their elements", "methods_and_checks": ["Plane-wave PAW DFT, with waves that fade out about a cutoff of 510 eV and end at 561, the one k-point (¼, ¼, ¼) and 0.01 eV of Gaussian smearing. The meta-GGA r²SCAN and the screened hybrid HSE06 each relaxed all the atoms, at a fixed lattice. Each cell is a periodic stack of 200 to 350 atoms or so, and a charge's images are corrected for in a model of layered dielectrics. Each charge has the lowest form that a search found near that site with the charge kept at the defect. Where a level lies outside the stack's gap, one of its charges is only metastable, and may lie several eV over a form that gives its carrier to the bands. A layer's band edges are calculated apart, in the same functional on a k-mesh, and lined up by the potential at its inner atoms. They are the bulk material's, and lack a thin layer's confinement, though a monolayer's are those of the lone sheet. A crystal's have r²SCAN's shift from spin–orbit coupling, which nothing else has, and a glass's lie in the tails of its bands. Against 10 measured levels of dangling bonds at Si and SiC under SiO₂, HSE06 was 0.58 eV off on average (28% of the gap). That failed our check, as it did no better between like cases than predicting no change. On Si its +1/0 levels were on average 0.31 eV too low (28%), and its 0/−1 levels 0.13 eV too high (12%). On SiC those of a C adatom over a second-layer C, which may not be the measured centre, were 2.01 eV too high (62%). Against 46 measured levels of main-group defects in bulk crystals, placed in the middle of such stacks' channels, HSE06 gave a value for 43, and was 0.13 eV off on average (7% of the gap). That missed our marks, but beat predicting no change between like cases. Against 24 measured levels of transition metals placed likewise, HSE06 was 0.18 eV off on average (13% of the gap). That passed our check. Against 9 measured levels in insulators, which are less surely assigned, HSE06 gave a value for 7, and was 0.54 eV off on average (8% of the insulator's calculated gap), mostly too low. That missed our marks, but beat predicting no change between like cases. Against 36 measured valence offsets at insulators, HSE06 was 0.73 eV off on average (36% of their size), mostly too low. That missed our marks, but beat predicting no change between like cases. HSE06's isotropic hyperfine couplings were a median of 22% from 9 measured ones. That missed our marks, but beat predicting no change between like cases. No vacancy was annealed. An ionic glass can close up around an ionised one, so charge +2 may reach lower forms, which would raise its levels. In two bulk cells of amorphous IGZO, anneals gained 0.5 to 0.9 eV, though much of that may have been the glass's own ageing."], "members": [{"member": "2.6 Å into the amorphous SiO₂ from interface 3, the second interface of SiO₂ with HfO₂ (at O155, which was bonded to one Hf and one Si)", "note": "In charge +2 the atoms ended in different forms in HSE06 and r²SCAN, so part of their difference is one of structure.", "HSE06": 6.26, "HISS": 6.67, "r²SCAN": 6.45}, {"member": "2.6 Å into the amorphous SiO₂ from interface 4, the lower (001) face of Si under SiO₂ (at O194, which was bonded to two Si)", "note": "In HSE06 these atoms have left their sites in the clean stack, by up to 2.3 Å: in charge 0, O276. The energies and levels of such a charge include that rearrangement. A cell of twice the area moves HSE06's energy of charge +2 by +0.24 eV and +1 by +0.52 eV, so the values aren't converged to better than that. In HSE06's charge 0 the atoms that have moved or rebonded reach nearly or right across the cell, so that form may need its own periodic images. A cell of twice the area gave no check of it.", "HSE06": 5.46, "HISS": 5.84, "r²SCAN": 5.7}, {"member": "2.2 Å into the amorphous SiO₂ from interface 4, the lower (001) face of Si under SiO₂ (at O180, which was bonded to two Si)", "note": "In r²SCAN charge +2 lies 1.05 eV lower, by its relaxation alone, once the defect has moved to a site nearby, which isn't counted here.", "HSE06": 5.13, "HISS": 5.52, "r²SCAN": 5.33}, {"member": "1.3 Å into the amorphous SiO₂ from interface 4, the lower (001) face of Si under SiO₂ (at O112, which was bonded to two Si)", "HSE06": 5.59, "HISS": 6.02, "r²SCAN": 5.72}, {"member": "0.9 Å into the amorphous SiO₂ from interface 4, the lower (001) face of Si under SiO₂ (at O117, which was bonded to two Si)", "HSE06": 5.24, "HISS": 5.66, "r²SCAN": 5.39}, {"member": "0.2 Å into the Si from interface 4, the lower (001) face of Si under SiO₂ (at O109, which was bonded to two Si)", "HSE06": 4.5, "HISS": 4.88, "r²SCAN": 4.69}], "agreement": {"margin": 0.05, "all methods": {"on_each_member's_sign": {"agree": 6, "disagree": 0}, "on_each_pair's_order": {"agree": 14, "disagree": 0, "too_close_to_tell": 1}}, "HISS against HSE06": {"on_each_member's_sign": {"agree": 6, "disagree": 0}, "on_each_pair's_order": {"agree": 15, "disagree": 0}, "mean_difference": 0.402, "mean_absolute_difference_as_percent_of_the_mean_size": 7.5, "mean_absolute_difference_in_changes_between_members_as_percent_of_their_mean_size": 3.7}, "r²SCAN against HSE06": {"on_each_member's_sign": {"agree": 6, "disagree": 0}, "on_each_pair's_order": {"agree": 14, "disagree": 0, "too_close_to_tell": 1}, "mean_difference": 0.183, "mean_absolute_difference_as_percent_of_the_mean_size": 3.4, "mean_absolute_difference_in_changes_between_members_as_percent_of_their_mean_size": 6.7}}}]}